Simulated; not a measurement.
{"formula": "Cs4Ca3Cl10", "space_group": "I4/mmm", "property": "relaxed structure and formation energy", "method": {"name": "r²SCAN+rVV10", "program": "dft"}, "notes": ["A learned potential took the relaxation's first steps, and DFT finished it. No distortion of lower symmetry was looked for, except any that an order of spins or orbitals brings, so the crystal may be unstable against one.", "The hull is built from a list of measured and predicted phases of these elements, in the same method. Most of those were relaxed by a learned potential and then loosely by DFT, which in a few left the potential's cell as it was.", "A label such as Cs1 counts that element's sites, in the structure's order.", "The formation energy is relative to bcc Cs, fcc Ca and Cl₂ molecules.", "Our list of phases has no other structure of this formula, so none was compared.", "The gap of a halide in r²SCAN+rVV10 is typically 25 to 35% too narrow, by our tests."], "values": {"formation_energy_eV_per_atom": -2.649, "energy_above_hull_meV_per_atom": 1, "cohesive_energy_eV_per_atom": 3.99, "band_gap_eV": 5.89, "gap_is_direct": false, "least_direct_gap_eV": 6.06, "density_g_per_cm3": 3.03, "volume_Å3_per_atom": 32.45, "magnetic_order": "none", "dimensions_of_bonding": 3, "is_polar": false, "nearest_neighbours_Å": {"Ca–Cl": 2.68, "Cs–Cl": 3.41}, "neighbours": {"Cs1": "9 Cl (1 at 3.41, 4 at 3.62 and 4 at 3.80 Å)", "Cs2": "12 Cl (4 at 3.76, 4 at 3.78 and 4 at 3.79 Å) [CsCl₁₂ cuboctahedron]", "Ca1 and Ca2": "6 Cl at 2.68 to 2.71 Å [CaCl₆ octahedron]", "Cl1, Cl2 and Cl4": "2 Ca at 2.68 to 2.71 Å (176 to 180° apart) and 4 Cs at 3.62 to 3.79 Å", "Cl3": "1 Ca at 2.69 Å and 5 Cs (1 at 3.41 and 4 at 3.80 Å)"}, "lowest_mixture_of_other_formulas": [{"formula": "CsCaCl3", "space_group": "Pm-3m", "share_of_atoms": 0.882, "formation_energy_eV_per_atom": -2.691, "structure_is_from": "the Materials Project"}, {"formula": "CsCl", "space_group": "Pm-3m", "share_of_atoms": 0.118, "formation_energy_eV_per_atom": -2.341, "structure_is_from": "the Materials Project"}], "energy_above_that_mixture_meV_per_atom": 1}, "structure": {"cell": {"a": 5.356, "c": 38.466}, "sites": [["Cs", "4e", 0, 0, 0.2987], ["Cs", "4e", 0, 0, 0.4314], ["Ca", "2a", 0, 0, 0], ["Ca", "4e", 0, 0, 0.1404], ["Cl", "4c", 0, 0.5, 0], ["Cl", "4e", 0, 0, 0.0699], ["Cl", "4e", 0, 0, 0.2102], ["Cl", "8g", 0, 0.5, 0.1378]], "relaxed_in": "r²SCAN+rVV10", "before_relaxation": {"source": "a calculated one from the Alexandria database", "space_group": "I4/mmm", "cell": {"a": 5.464, "c": 39.195}, "sites": [["Cs", "4e", 0, 0, 0.298], ["Cs", "4e", 0, 0, 0.4311], ["Ca", "2a", 0, 0, 0], ["Ca", "4e", 0, 0, 0.1404], ["Cl", "4c", 0, 0.5, 0], ["Cl", "4e", 0, 0, 0.0698], ["Cl", "4e", 0, 0, 0.2094], ["Cl", "8g", 0, 0.5, 0.1382]]}}, "notes_on_the_results": {"notes": ["Through its 6 Cl, Ca1 shares corners with 6 Ca (Ca–Cl–Ca 180°). Through its 6 Cl, Ca2 shares corners with 5 Ca (Ca–Cl–Ca 176 to 180°). That count leaves out Cs.", "The relaxed crystal is itself among the listed phases, one from Alexandria.", "No moments survive from a start with parallel spins.", "The band gap is indirect, from the zone-boundary point k = (0.5, 0.5, 0) to Γ. The least direct gap lies at Γ. Here k is in the reciprocal axes of the conventional cell."], "on_the_method": {"known_error": "On compounds with a large volume per atom in our tests, it missed measured formation enthalpies by 0.06 eV per atom and volumes by 1.7% on average. Its competing phases and elements may have used any of our builds. Put on one zero, their energies agreed within 0.13 meV per atom in nine of ten, but about one magnetic run in fifty ended in another state."}}, "run_times": {"relaxation_and_ground_state": ["The learned potential PET-MAD, first guess at the structure, which DFT may not use (17 atoms): 12 s on 4 vCPUs (AMD EPYC).", "r²SCAN+rVV10 single point, 2 runs (17 atoms): 18 s (25 k-points, spin-polarised) and 26 s (81 k-points) on 4 vCPUs (Intel Xeon).", "r²SCAN+rVV10 relaxation (17 atoms, 25 k-points, 5 steps): 6 s on 16 vCPUs (AMD EPYC).", "r²SCAN+rVV10 single point with band energies (17 atoms, 25 k-points, bands at 30 k-points): 10 s on 16 vCPUs (AMD EPYC).", "r²SCAN+rVV10 single point with band energies (17 atoms, 25 k-points, bands at 8 k-points): 21 s on 4 vCPUs (Intel Xeon).", "Together these used 9.4 vCPU-minutes."]}}